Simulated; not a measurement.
{"formula": "BaAu2", "space_group": "P6/mmm", "property": "dilute substitutional solute", "of": {"solute": "La"}, "method": {"name": "r²SCAN supercell, relaxed in a fixed cell and corrected for its strain", "program": "dft", "known_error": "In pure non-magnetic metals, plain r²SCAN missed 22 measured heats of solution by 0.13 eV on average and up to 0.5, 32 changes of volume by 0.6 Å³ and up to 3.8, with transition metals' the worst, and 18 bindings with a vacancy by 0.07 eV and up to 0.2, and all three heats at saturation were 0.3 to 0.7 eV too high; no compound was checked."}, "notes": ["One atom of La took the place of one of Ba or Au in a supercell of 48 atoms that repeats every 9.7 Å, and the atoms were relaxed in the fixed cell. Each of two unlike sites was calculated.", "The values leave out spin–orbit coupling."], "structure": {"cell": {"a": 4.841, "c": 4.196}, "sites": [["Ba", "1a", 0, 0, 0], ["Au", "2d", "1/3", "2/3", 0.5]], "relaxed_in": "r²SCAN", "starting_structure": "a measured one from the Crystallography Open Database"}, "values": {"replaces": "Ba", "heat_of_solution_from_its_element_eV": -1.94, "chemical_potential_of_the_replaced_atom_for_that_heat_from_its_element_eV": -2.14, "heat_of_solution_at_saturation_eV": 0.43, "change_of_volume_Å3_per_solute_atom": -10.7}, "ground_state": {"method": "r²SCAN", "program": "dft", "energy_above_hull_meV_per_atom": 0, "magnetic_order": "none"}, "notes_on_the_results": {"notes": ["Its heat of solution on Ba is −1.94 eV, counted from double hcp La (space group P6_3/mmc), so dissolving it gives off heat. That is for the growth of the host that favours the solute most, with a chemical potential, counted from the element at 0 K, of −2.14 eV for Ba, in equilibrium with solid BaAu₅ from the Materials Project. The heat would be 0.57 eV on Au, in the growth that favours each. So those differences needn't be site preferences. The La prefers the site of Ba to that of Au by 3.23 eV where the host is grown poorest in Ba, and the site of Ba to that of Au by 1.08 eV where it is poorest in Au. At saturation the heat on Ba is 0.43 eV, with chemical potentials, counted from the elements at 0 K, of −0.94 eV for La and −0.71 eV for Ba, in equilibrium with solid BaLaAu₄ (structure by analogy). That heat depends on how stable solid BaLaAu₄ really is, for which only a predicted structure was used. The higher the heat at saturation, the less dissolves.", "With the La on Ba, relaxing moves the nearest atoms: 12 Au by 0.11 Å inwards. The La stays on the site, and as nearest neighbours has 12 Au at 3.38 Å. By the cell's stress and the host's bulk modulus, each atom of La would shrink the crystal by 10.7 Å³, or 38% of a mean atom's volume. This state has no moments, and no run started with one on the solute.", "On Au the La would change the volume by +18.5 Å³, and has 5 Au at 2.85 to 3.22 Å.", "No site between the atoms was calculated. Each cell was relaxed again after the La had been pushed 0.3 Å off its place, so that no symmetry could hold it. That gained no more than 0.02 eV. A lower form may still have been missed. Zero-point motion and the entropy of vibrations are left out."]}, "run_times": {"this_property": ["Choice of a supercell: 3 s on 16 vCPUs (Intel Xeon).", "r²SCAN single point, 3 runs (3 atoms, 2,304 k-points): 10 to 11 s each on 4 vCPUs, summing to 32 s.", "r²SCAN single point, 2 runs (48 atoms, 144 k-points): 51 to 78 s each on 16 vCPUs (AMD EPYC).", "r²SCAN relaxation in a fixed cell, 6 runs (48 atoms, 18 k-points): from 19 s (3 steps) to 90 s (4 steps) on 16 vCPUs (AMD EPYC), summing to 5.2 min.", "Together these used 2.0 vCPU-hours.", "Its runs, timed or not, include those on the perfect crystal, but not any shared ones behind its elements' energies and its competing phases."]}}